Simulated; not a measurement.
{"formula": "Ag2VCl5", "space_group": "Imm2", "property": "band gap", "method": {"name": "HSE06, without phonons or spin–orbit coupling", "program": "dft", "known_error": "In our tests on 44 magnetic insulators of 3d metals, HSE06 missed the measured gap, mostly an edge of absorption, by 0.7 eV on average, and was usually too wide."}, "notes": ["Whether the gap is direct is judged in the zone of the magnetic cell, which is twice as large as the crystal's primitive cell and folds its bands.", "HSE06 can hold up moments and open a false gap in a compound that is really a metal, as many with one d electron or a mixed valence are.", "The remaining notes are on the crystal's structure and ground state.", "r²SCAN+U+rVV10 can choose the wrong magnetic order, or give one to a crystal that really has none."], "caution": "The crystal's structure or ground state is in some doubt; see the notes after the results.", "values": {"band_gap_eV": 2.36, "gap_type": "indirect, but nearly direct", "least_direct_gap_eV": 2.37, "sizes_of_the_largest_moments_within_atomic_spheres_μB": {"V": 1.72}}, "structure": {"cell": {"a": 4.914, "b": 9.604, "c": 8.053}, "sites": [["Ag", "4d", 0, 0.2739, 0], ["V", "2a", 0, 0, 0.3228], ["Cl", "2a", 0, 0, 0.0288], ["Cl", "2a", 0, 0, 0.6066], ["Cl", "2b", 0, 0.5, 0.808], ["Cl", "4d", 0, 0.2503, 0.3267]], "relaxed_in": "r²SCAN+U+rVV10 (U = 1 eV on V)", "starting_structure": "a calculated one from the Alexandria database"}, "ground_state": {"method": "r²SCAN+U+rVV10", "program": "dft", "energy_above_hull_meV_per_atom": 98, "band_gap_eV": 1.04, "magnetic_order": "antiferromagnetic"}, "notes_on_the_results": {"notes": ["The remaining notes are on the crystal's structure and ground state.", "The crystal's relaxation moved far from the starting structure.", "The crystal's relaxation began in space group Cm with 8 atoms in the primitive cell, and ended within 0.03 Å of the higher symmetry of space group Imm2."]}, "run_times": {"this_property": ["HSE06 single point with band energies (16 atoms, 3×3×3 k-mesh, bands at 5 k-points, spin-polarised): 72 s on 16 vCPUs (Intel Xeon)."]}}